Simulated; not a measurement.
{"formula": "NbSi2", "space_group": "P6_222", "property": "relaxed structure and ground state", "method": {"name": "RPBE", "program": "dft", "in_general": "The crystal is relaxed with density functional theory in a plane-wave PAW code, using RPBE, a GGA functional, with spin. DFT starts from a learned potential's guess (PET-MAD or PET-OMat) where that lies near the starting structure, and from the starting structure too where the guess goes far. A few collinear magnetic orders are tried wherever a moment survives, and the relaxation keeps the starting symmetry unless such an order lowers it. All this is at 0 K, for perfectly ordered crystals, without zero-point energy, spin–orbit coupling, a Hubbard U or long-range dispersion forces."}, "structure": {"cell": {"a": 4.835, "c": 6.642}, "sites": [["Nb", "3c", 0.5, 0, 0], ["Si", "6i", 0.1591, 0.3182, 0]], "relaxed_in": "RPBE", "starting_structure": "a measured one from the Crystallography Open Database", "before_relaxation": {"space_group": "P6_222", "cell": {"a": 4.797, "c": 6.592}, "sites": [["Nb", "3c", 0.5, 0, 0], ["Si", "6i", 0.1593, 0.3186, 0]]}}, "values": {"volume_Å3_per_atom": 14.94, "density_g_per_cm3": 5.52, "formation_energy_eV_per_atom": -0.527, "band_gap_eV": 0.0, "magnetic_order": "none"}, "measured": ["Measured at an unlisted temperature: a = 4.797 Å and c = 6.592 Å (Materials Research Society Symposia Proceedings 646 N4.3.1, 2001; COD 1532204). The relaxed volume is 2.4% larger. In the measured cell, the relaxed fractional coordinates put every atom within 0.01 Å of its measured place."], "notes_on_the_results": {"notes": ["Relaxed NbSi₂: space group P6_222, 9 atoms in the primitive cell, 14.94 Å³ per atom, 5.52 g/cm³", "Neighbours: Nb has 10 Si (4 at 2.63, 4 at 2.76 and 2 at 2.85 Å) and 4 Nb at 3.28 Å. Si has 5 Si (2 at 2.58, 1 at 2.66 and 2 at 2.86 Å) and 5 Nb (2 at 2.63, 2 at 2.76 and 1 at 2.85 Å).", "Formation energy: −0.527 eV per atom, from bcc Nb (space group Im-3m) and Si (space group Fd-3m).", "Magnetism: no moments. No lower state came from starting with parallel or opposed spins.", "Band gap (RPBE): none, so it is a metal. The density of states at the Fermi level, averaged over about 0.1 eV, is 0.39 per eV per atom."]}, "run_times": {"this_calculation": ["RPBE single point, 8 runs: from 4 s (9 atoms, 100 k-points, spin-polarised) to 19 s (9 atoms, 384 k-points, spin-polarised, light settings) on 4 vCPUs, summing to 73 s.", "RPBE single point, 3 runs (18 atoms, 192 k-points, spin-polarised, light settings): 7 to 8 s each on 16 vCPUs, summing to 22 s.", "RPBE relaxation (9 atoms, 384 k-points, 6 steps): 11 s on 4 vCPUs (AMD EPYC).", "RPBE single point with band energies (9 atoms, 384 k-points, bands at 152 k-points): 19 s on 4 vCPUs (Intel Xeon).", "Together these used 13 vCPU-minutes."]}}